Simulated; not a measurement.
{"formula": "Ce3Au3Bi4", "space_group": "I-43d", "property": "orbital make-up of the electronic states", "method": {"name": "r²SCAN+rVV10, with Löwdin's projections of the states", "program": "our DFT code", "known_error": "In our tests on 61 crystals, our DFT code and VASP agreed within 0.05 eV on a centre and 1 point on a share nine times in ten, but another choice of orbitals often changes a share by 10 to 60% of itself, and typically moves a centre by 0.1 eV, or by 0.3 for an early metal's d and 0.7 for a metal's p."}, "notes": ["Our DFT code projects the states on free atoms' orbitals, made orthogonal by Löwdin's method, and our own script averages over energy, so counts and shares are approximate.", "A shell's centre is the mean energy of the middle 80% of its filled states, over all its element's atoms, and its marks are the means around their 10% and 90% points. Its count includes its share of the bonds, so a formally empty shell has one too.", "Energies are from the valence-band top, and states are counted down to −12 eV, or −17 for Ce 5d, Bi 6s and Bi 6p. A shell may have gaps between its marks, so its centre is a mean and needn't be a level. Weight in a distant band can pull a mark far out, and the centre too.", "The shares of the highest filled and the lowest empty state are means over any states that are degenerate with them. Those within 0.3 eV can differ, since a flatter band nearby can outweigh that state.", "The rest of the states lies in shells that aren't named, such as most elements' outer s, or in no orbital, as between the atoms. Most metals' empty p shells aren't projected on, so their neighbours' counts and shares take in part of that weight.", "The d shell of Ce is wide enough to take in part of the neighbours' states, so its weight in the filled states can be too high.", "The remaining notes are on the crystal's structure and ground state.", "r²SCAN leaves the 4f electron of trivalent Ce at the Fermi level, which can make an insulator a metal. A partly filled 4f shell has several states in r²SCAN, and a calculation can end in one that is up to 0.1 eV per atom above the lowest.", "The ground state leaves out spin–orbit coupling, which may narrow or close its gap.", "In our tests on intermetallic compounds and pnictides of trivalent Ce, HSE06 narrowed the gap in over a third, and widened it in most others. So the gap in r²SCAN+rVV10 can be too wide as well as too narrow.", "r²SCAN+rVV10 can choose the wrong magnetic order, or give one to a crystal that really has none."], "caution": "The crystal's structure or ground state is in some doubt; see the notes after the results.", "values": {"filled_shells": {"Ce 5d": {"electrons_per_atom": 2.1, "centre_eV": -2.45, "lower_mark_eV": null, "upper_mark_eV": -0.5}, "Ce 4f": {"electrons_per_atom": 1.2, "centre_eV": -0.24, "lower_mark_eV": -1.4, "upper_mark_eV": -0.1}, "Au 5d": {"electrons_per_atom": 9.6, "centre_eV": -4.97, "lower_mark_eV": -5.6, "upper_mark_eV": -3.9}, "Bi 6s": {"electrons_per_atom": 1.7, "centre_eV": -10.89, "lower_mark_eV": -11.6, "upper_mark_eV": -6.5}, "Bi 6p": {"electrons_per_atom": 3.6, "centre_eV": -2.42, "lower_mark_eV": -5.5, "upper_mark_eV": -0.6}}, "shares_within_0.3_eV_of_the_valence_band_top_percent": {"Ce 4f": 71, "Bi 6p": 15, "Ce 5d": 9, "Au 5d": 2, "the rest": 3}, "shares_within_0.3_eV_of_the_conduction_band_bottom_percent": {"Ce 4f": 68, "Ce 5d": 12, "Bi 6p": 9, "Au 5d": 2, "Bi 6s": 2, "the rest": 7}, "shares_of_the_highest_filled_state_percent": {"Ce 4f": 57, "Ce 5d": 20, "Bi 6p": 18, "Au 5d": 1, "the rest": 3}, "shares_of_the_lowest_empty_state_percent": {"Ce 4f": 25, "Ce 5d": 24, "Bi 6p": 17, "Bi 6s": 7, "Au 5d": 4, "the rest": 23}}, "structure": {"cell": {"a": 10.264}, "sites": [["Ce", "12a", 0.375, 0, 0.25], ["Au", "12b", 0.875, 0, 0.25], ["Bi", "16c", 0.0882, 0.0882, 0.0882]], "relaxed_in": "r²SCAN+rVV10", "starting_structure": "a calculated one from the Materials Project"}, "ground_state": {"method": "r²SCAN+rVV10", "program": "our DFT code", "energy_above_hull_meV_per_atom": 0, "magnetic_order": "antiferromagnetic", "kind_of_order_is_decided_in_this_method": false}, "notes_on_the_results": {"notes": ["Part of Ce 5d lies far down, among the s bands, which pull its lower mark down to −7.6 eV, so that isn't given as a value.", "These states are calculated without spin–orbit coupling, which would split Au 5d, Bi 6p and Ce 4f, and could mix or swap the make-up of the band edges.", "The remaining notes are on the crystal's structure and ground state.", "The magnetic order is undecided, since the lowest states are too close to rank with confidence.", "The gap depends on the order: in r²SCAN+rVV10 and on the same k-points, another state, with a net moment of 1.0 μB per formula unit, has a gap that is 0.05 eV narrower.", "The magnetic order is in doubt, since the runs that ranked the orders may have filled the orbitals differently."]}, "run_times": {"this_property": ["Our DFT code, r²SCAN+rVV10 single point with density of states (20 atoms, 4×4×4 k-mesh, 8×8×8 k-mesh for the density of states, spin-polarised): 17 min on 16 vCPUs (AMD EPYC)."]}}